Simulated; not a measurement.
{"formula": "CaGaAs", "space_group": "Pnma", "property": "phonon spectrum", "method": {"name": "harmonic phonons by finite displacements in r²SCAN", "program": "Our DFT code for the forces and phonopy 4.13 for the interpolation, with our own scripts for the force constants and sums", "known_error": "In our tests of r²SCAN, 11 of 136 crystals with a measured structure had an imaginary mode, and in 7 crystals whose lowest mode was at 20i to 73i cm⁻¹, VASP's lay within 9 cm⁻¹ of it."}, "notes": ["The force constants are from frozen waves at 8 distinct wavevectors, on a superlattice that is at least 8 Å across. The softest waves were calculated again with more k-points.", "The electrons are smeared by 0.15 eV, which weakens any anomaly that comes from the Fermi surface.", "The zone's boundary is listed only where a wave doubles the cell.", "In a metal an imaginary mode can depend on the functional: in our test on a compound without moments, one of about 70i cm⁻¹ in r²SCAN was a real 75 in PBEsol.", "The k-points can move a metal's low modes far: in our tests a denser mesh raised one by half in one metal, and made a large imaginary one real in another.", "The dispersion's lines are in the reciprocal axes of the conventional cell, and run from Γ up to the wave that doubles the primitive cell. A point with * is interpolated, which is least sure for the lowest branches, and can make a real mode imaginary. On a superlattice under 10 Å across, a low mode with * can be off by half or more, as one was in our test of HfVGe.", "A negative frequency is an imaginary one.", "Wavevectors q are in the reciprocal axes of the conventional cell."], "caution": "Some of these results are doubtful; see the notes after them.", "structure": {"cell": {"a": 7.298, "b": 4.459, "c": 8.617}, "sites": [["Ca", "4c", 0.1243, 0.25, 0.1687], ["Ga", "4c", 0.4907, 0.25, 0.9308], ["As", "4c", 0.1584, 0.25, 0.8253]], "relaxed_in": "r²SCAN", "starting_structure": "a calculated one from the Alexandria database"}, "values": {"has_imaginary_modes": true, "most_imaginary_frequency_cm-1": -41, "most_imaginary_at": "Γ", "highest_frequency_cm-1": 245, "optical_frequencies_at_gamma_cm-1": [-41, 47, 52, 79, 80, 101, 105, 107, 114, 120, 121, 126, 134, 149, 155, 158, 160, 164, 168, 175, 178, 181, 183, 184, 186, 188, 213, 216, 218, 225, 231, 236, 245], "frequencies_at_zone_boundary_cm-1": {"q = (0, 0, 1/2)": [27, 27, 43, 43, 49, 49, 85, 85, 102, 102, 104, 104, 110, 110, 131, 131, 141, 141, 155, 155, 174, 174, 180, 180, 184, 184, 196, 196, 198, 198, 219, 219, 232, 232, 240, 240], "q = (1/2, 0, 1/2)": [34, 34, 57, 57, 69, 69, 73, 73, 80, 80, 109, 109, 121, 121, 130, 130, 143, 143, 150, 150, 168, 168, 178, 178, 179, 179, 193, 193, 206, 206, 221, 221, 232, 232, 241, 241], "q = (1/2, 0, 0)": [35, 35, 52, 52, 67, 67, 75, 75, 83, 83, 102, 102, 123, 123, 131, 131, 140, 140, 166, 166, 172, 172, 174, 174, 178, 178, 192, 192, 210, 210, 216, 216, 228, 228, 240, 240], "q = (0, 1/2, 1/2)": [63, 63, 80, 80, 96, 96, 101, 101, 103, 103, 127, 127, 129, 129, 132, 132, 140, 140, 153, 153, 168, 168, 170, 170, 179, 179, 194, 194, 202, 202, 220, 220, 227, 227, 234, 234], "q = (1/2, 1/2, 1/2)": [78, 78, 78, 78, 89, 89, 89, 89, 112, 112, 112, 112, 137, 137, 137, 137, 157, 157, 157, 157, 168, 168, 168, 168, 184, 184, 184, 184, 196, 196, 196, 196, 232, 232, 232, 232], "q = (1/2, 1/2, 0)": [80, 80, 80, 80, 93, 93, 93, 93, 111, 111, 111, 111, 127, 127, 127, 127, 160, 160, 160, 160, 170, 170, 170, 170, 188, 188, 188, 188, 199, 199, 199, 199, 225, 225, 225, 225], "q = (0, 1/2, 0)": [81, 81, 92, 92, 97, 97, 102, 102, 104, 104, 108, 108, 129, 129, 136, 136, 138, 138, 149, 149, 162, 162, 179, 179, 188, 188, 192, 192, 201, 201, 206, 206, 221, 221, 236, 236]}, "dispersion_cm-1": {"(ζ, 0, 0)": {"ζ = 0": [-41, 0, 0, 0, 47, 52, 79, 80, 101, 105, 107, 114, 120, 121, 126, 134, 149, 155, 158, 160, 164, 168, 175, 178, 181, 183, 184, 186, 188, 213, 216, 218, 225, 231, 236, 245], "ζ = 1/4*": [-23, 29, 33, 45, 49, 59, 68, 92, 92, 94, 97, 112, 118, 125, 131, 133, 141, 152, 162, 164, 165, 168, 172, 179, 181, 182, 187, 192, 196, 213, 218, 218, 223, 232, 237, 244], "ζ = 1/2": [35, 35, 52, 52, 67, 67, 75, 75, 83, 83, 102, 102, 123, 123, 131, 131, 140, 140, 166, 166, 172, 172, 174, 174, 178, 178, 192, 192, 210, 210, 216, 216, 228, 228, 240, 240]}, "(0, ζ, 0)": {"ζ = 0": [-41, 0, 0, 0, 47, 52, 79, 80, 101, 105, 107, 114, 120, 121, 126, 134, 149, 155, 158, 160, 164, 168, 175, 178, 181, 183, 184, 186, 188, 213, 216, 218, 225, 231, 236, 245], "ζ = 1/4*": [49, 51, 74, 79, 82, 86, 90, 92, 100, 104, 104, 113, 121, 125, 127, 131, 138, 146, 150, 155, 160, 168, 174, 176, 176, 190, 195, 197, 200, 201, 210, 215, 223, 226, 231, 243], "ζ = 1/2": [81, 81, 92, 92, 97, 97, 102, 102, 104, 104, 108, 108, 129, 129, 136, 136, 138, 138, 149, 149, 162, 162, 179, 179, 188, 188, 192, 192, 201, 201, 206, 206, 221, 221, 236, 236]}, "(0, 0, ζ)": {"ζ = 0": [-41, 0, 0, 0, 47, 52, 79, 80, 101, 105, 107, 114, 120, 121, 126, 134, 149, 155, 158, 160, 164, 168, 175, 178, 181, 183, 184, 186, 188, 213, 216, 218, 225, 231, 236, 245], "ζ = 1/4*": [-29, 25, 26, 43, 44, 51, 71, 87, 102, 105, 106, 112, 113, 118, 126, 128, 146, 148, 155, 157, 169, 175, 179, 182, 182, 184, 184, 189, 194, 208, 218, 219, 226, 233, 237, 244], "ζ = 1/2": [27, 27, 43, 43, 49, 49, 85, 85, 102, 102, 104, 104, 110, 110, 131, 131, 141, 141, 155, 155, 174, 174, 180, 180, 184, 184, 196, 196, 198, 198, 219, 219, 232, 232, 240, 240]}}, "density_of_states": {"bin_width_cm-1": 20, "percent_of_modes": [0, 1, 4, 7, 12, 10, 11, 9, 13, 13, 9, 9, 2], "percent_imaginary": 0.1}, "mean_frequency_cm-1": null, "zero_point_energy_meV_per_atom": null, "vibrational_entropy_J_per_K_mol_atoms": null, "isochoric_heat_capacity_J_per_K_mol_atoms": null}, "ground_state": {"method": "r²SCAN", "program": "our DFT code", "energy_above_hull_meV_per_atom": 22, "magnetic_order": "none"}, "notes_on_the_results": {"notes": ["There are imaginary modes at 1 of the 8 wavevectors that were calculated. The lowest calculated mode is 41i cm⁻¹ at Γ. It has 60% of its kinetic energy on Ga and 36% on As, and moves the atoms mostly along b. Ga moves furthest. So the crystal, as calculated, would distort at 0 K, unless zero-point motion prevents it. Heat can make such a structure stable, which harmonic phonons can't show.", "The sums over the modes don't count as values, since they need every mode to be real. With every imaginary mode, which is 0.2% of all, taken as a real one of the same size, the sums over the zone give a mean frequency of 147 cm⁻¹, a zero-point energy of 27.4 meV per atom, and at 298 K an entropy of 36.3 and a heat capacity of 23.8 J/(K·mol of atoms).", "It's calculated as a metal, without LO–TO splitting, so if the real crystal has a gap, the top of each band of modes may be too low.", "The remaining notes are on the crystal's structure and ground state.", "The crystal lies 22 meV per atom above another structure of this formula, one built by analogy with a form of CaGaSb, in space group Cmcm."]}, "run_times": {"this_property": ["Our DFT code, r²SCAN single point (12 atoms, 256 k-points): 34 s on 4 vCPUs (AMD EPYC).", "Our DFT code, r²SCAN single point, 69 runs: from 19 s (12 atoms, 256 k-points) to 2.6 min (24 atoms, 360 k-points) on 16 vCPUs, summing to 68 min.", "phonopy, phonon spectrum and thermal properties from given force constants (12 atoms): 2 s on 4 vCPUs (AMD EPYC).", "phonopy, phonon density of states from given force constants (12 atoms): 2 s on 4 vCPUs (AMD EPYC).", "phonopy, phonon dispersion from given force constants (12 atoms): 2 s on 4 vCPUs (AMD EPYC).", "Together these used 18 vCPU-hours."]}}